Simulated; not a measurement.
{"fragment": "AlH3Cl", "formula": "AlH3Cl", "face": "Ni(111)", "about": "Part of a network of reactions for the thermal atomic layer deposition of Ni on itself. The slab was cut from the crystal at rev-vdW-DF2's lattice (a = 3.497 Å), and is 6.1 Å thick, with its lowest 50% of atoms held. It's a magnet in rev-vdW-DF2, with up to 0.7 μB on an atom, and the learned potentials that proposed its structures take no spin. In rev-vdW-DF2's tests of this slab with Cl, CO and an adatom, a finer k-mesh than the energies' moved an energy of adsorption by up to 0.01 eV (0.8%), a wider cell (where the site was the same) by 0.007 eV (0.4%), and more held layers by 0.01 eV (0.6%), where the percentages are of those energies' mean size. r²SCAN+rVV10 makes the clean slab a stronger magnet than rev-vdW-DF2 does (0.81 μB an atom against 0.65), and can stand apart on it: counted from CH₄ and H₂, it puts a C atom 0.48 eV higher, against at most 0.13 on the pure metals without spin.", "method": "Plane-wave PAW DFT. rev-vdW-DF2 made the structures and vibrations, from starts that learned potentials proposed, and r²SCAN+rVV10, optB88-vdW and RPBE are single points on those structures. optB88-vdW is close kin to rev-vdW-DF2, so their agreement shows little, and RPBE has no dispersion, so it binds large fragments too weakly. A star marks what is adsorbed. Each fragment is alone in its cell on a clean face, where a film that grows is crowded and rough. Energies are electronic, with no zero-point energy unless they say so. The slab is Ni64, with its lowest 32 atoms held, in a cell of 0.85 nm² by 22.5 Å, with a dipole correction. Its k-mesh is 2×2 shifted for structures and 3×3 shifted for energies, which are extrapolated from a Gaussian smearing of 0.2 eV. Each energy had a search for lower electronic states. rev-vdW-DF2's also tested for a magnet, and the other methods have spin only where it found one. Free molecules and solids were relaxed in rev-vdW-DF2 too, in cells and meshes of their own, and each method has one cutoff for them and the slab. Atoms count as bonded within 1.22 times the sum of their covalent radii plus 0.1 Å, and hollows of different stacking aren't told apart. Wavenumbers are with the slab held still, so by the reduced mass the stretch of a bond to one of its atoms is too low, by up to about half where that atom is much the lighter.", "search": "The learned potential PET-MAD relaxed 40 starts, which were made by docking it at random sites. Another learned potential relaxed 96 more starts. DFT relaxed 2 of the proposed structures.", "known_errors": ["Against 9 binding energies of H, O and small molecules on Ru, Rh and Ir, derived from measurements, the mean absolute error was 0.33 eV (29% of the mean size) in rev-vdW-DF2, 0.49 (43%) in r²SCAN+rVV10, 0.33 (29%) in optB88-vdW and 0.29 (25%) in RPBE. In rev-vdW-DF2, all of them were too strong. RPBE's error is mostly that of NH₃ and two alkanes, which it binds too weakly or not at all. In rev-vdW-DF2, 7 differences between them of over 0.2 eV (0.61 on average) were 25% off, and 100% had the right sign. So rev-vdW-DF2 missed our pass mark (0.2 eV and 25%, with differences under 50% off and 85% right in sign). Trends between faces are barely tested. No measured case had a halogen, a precursor or a large ligand, or was on Mo or a compound.", "In all 26 whole reactions that were checked against tabulated enthalpies (of metal halides, carbonyls and RuO₄), all four methods put the way from the gaseous precursor to the film too far uphill, by a mean 1.6 to 1.9 eV a molecule (47% to 57% of the mean size). Their spread doesn't show this error, and how it's shared among the steps is unknown.", "A random 75 early fragments were searched again, about three times as hard and from another seed. In rev-vdW-DF2 that found a state over 0.1 eV lower (3% of a mean formation energy) in 6 of them, by at most 0.8 eV. The larger ones among them had had about 50 to 65 starts on PET-MAD, where later ones have 112."], "first_starts_that_became_something_else_on_PET-MAD": {"AlH* + Cl* + 2 H*": 18, "AlCl* + 3 H*": 17, "AlHCl* + 2 H*": 4, "AlCl* + H2* + H*": 1}, "outcome": "No minimum was found in which it stays whole. In rev-vdW-DF2 the lowest of its starts relaxed to AlCl* + 3 H*.", "run_times": ["a search for a fragment's poses with the learned potential PET-MAD (69 atoms): 141 s on 16 vCPUs (AMD EPYC).", "relaxations with a learned potential, and not DFT (69 atoms): 19 s on one shared H100.", "rev-vdW-DF2 relaxation of a slab, 3 runs (64 to 69 atoms): 78 to 628 s each on 16 vCPUs (AMD EPYC, Intel Xeon).", "rev-vdW-DF2 single point on a slab, with a search for lower electronic states, 2 runs (64 atoms): 145 to 168 s each on 16 vCPUs (AMD EPYC, Intel Xeon).", "r²SCAN+rVV10 single point on a slab, with a search for lower electronic states (64 atoms): 550 s on 16 vCPUs (Intel Xeon).", "optB88-vdW single point on a slab, with a search for lower electronic states (64 atoms): 158 s on 16 vCPUs (AMD EPYC).", "RPBE single point on a slab, with a search for lower electronic states (64 atoms): 316 s on 16 vCPUs (Intel Xeon)."]}